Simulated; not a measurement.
{"conductor": "CuAl2 (θ phase)", "boundary": "(112)[1-10] symmetric tilt boundary", "disorientation_deg": 59, "guest": "Ti in place of Al", "series": ["The resistance that guests add to the (112)[1-10] symmetric tilt boundary of CuAl2 (θ phase)", "The resistance that Ti adds to conductors' grain boundaries"], "method": "Landauer transmission at zero bias between two semi-infinite perfect crystals, from plane-wave PAW DFT in our DFT code, in r²SCAN, PBEsol and LAK (the meta-GGA of Lebeda, Aschebrock and Kümmel), all on one structure. The junction's potential comes from a slab of 275 atoms, with about 15 Å or more of each crystal, k-points that span 38 Å or more, a Gaussian smearing of 0.1 eV and no search for lower electronic states. Each crystal's potential comes from a bulk run of its own. The plane waves fade out smoothly around 450 eV in r²SCAN, 360 eV in PBEsol and 570 eV in LAK. The conductance per area, G, is averaged over the electrons' energies at 300 K, with the atoms at rest, and is summed over 409 inequivalent k-points in r²SCAN, which the program refined. With G₁ and G₂ the perfect crystals' ballistic conductances, the specific resistance is 1/G − (1/G₁ + 1/G₂)/2, a formula that takes the arriving electrons' directions to be randomised. 1 fΩ m² is 10⁻¹⁵ Ω m². Those sizes and methods are of the cell with 1.21 guests per nm². The clean boundary has the same cutoffs, in its own repeat.", "structure_found_by": "The clean boundary is flat, ordered and at 0 K. 14,672 trials on interatomic potentials, ranked by the learned potential PET-MAD, proposed its forms, at the crystal's own composition. r²SCAN relaxed the best in a periodic bicrystal, whose boundaries are about 12 Å apart, and this is the lowest that ended soundly, or the simplest that ties with it. It was then set between two perfect crystals at r²SCAN's lattice, which were held at the offset of that bicrystal's grains, and r²SCAN relaxed the 18 Å between them again, in a slab with about 7 Å or more of each. At 1.21 guests per nm², a learned potential proposed the guest's sites, r²SCAN relaxed 8 of them, and the lowest sound one was taken. Every cell was relaxed as a bicrystal with guests at one of its two boundaries, whose grains could part and slide, and then between perfect crystals as the clean one was. The guests are an ordered array, and not a random one. The dilute guest had no moment over 0.1 μB, so no cell has spin.", "tests": "On 15 ordered grain boundaries in 11 conductors, 25 Å of each crystal in the slab changed the resistance by at most 0.5%. Relaxing a region about 10 Å thicker around each of those boundaries changed its resistance by at most 2%. As a second code, SIESTA with TBtrans repeated 200 of our smaller ordered boundaries in PBEsol, on the same structures and by the same formula. Of those, 95 had a guest, and 183 were drawn at random. It gave no result on 2 more. Our DFT code's whole resistance differed from SIESTA's by a median 1.3%, and by at most 20%. In seven null tests, in which the guest was the host's own atom in a shaken supercell, the resistance came within 1.5% of the clean boundary's, and our margin for a real change is twice that. Without the refined run, what the guests add in the main method moved by a median 0.2% of the clean boundary's resistance, and by at most 3%, in 51 cells of 19 cases. A null test at copper's coherent twin was then 3.6% off, so without that run the margin is 7% at a boundary that reflects under a tenth.", "lab_check": "We found no usable measurement of what a known amount of an impurity adds to a boundary's resistance. On elemental metals' clean boundaries this method missed its lab check, as in earlier studies, since real polycrystals resisted up to several times as much.", "doubts": ["Some of these results are doubtful; see the notes after them."], "the_dilute_site": {"about": "In r²SCAN, PBEsol and RPBE, on r²SCAN's structures, scaled to each method's lattice, at a fixed length and at 0 K. A negative energy favours the boundary over the guest's lowest such site in the bulk. In 20 tests, twice the area moved such an energy by about 0.04 eV on average (3 to 6% of the mean size), and by 0.2 eV at most. The lab check above isn't of these energies.", "sort": "in place of Al", "distance_from_the_boundary's_plane_A": 0.82, "segregation_energy_eV": {"r²SCAN": -0.44, "PBEsol": -0.46, "RPBE": -0.43}}, "by_coverage": [{"guests_per_nm2": 1.21, "guests'_spacing_along_their_rows_and_between_those_A": [9.8, 8.5], "doubts": ["Some of these results are doubtful; see the notes after them."], "results": {"r²SCAN": {"specific_resistance_fOhm_m2": 0.822, "conductance_per_fOhm_m2": 0.5472, "perfect_crystal's_ballistic_conductance_per_fOhm_m2": 0.994, "percent_of_channels_reflected": 45.0, "program's_estimate_of_the_k_sum's_error_in_the_conductance_percent": 1.0}, "PBEsol": {"specific_resistance_fOhm_m2": 0.744, "conductance_per_fOhm_m2": 0.5827, "perfect_crystal's_ballistic_conductance_per_fOhm_m2": 1.03, "percent_of_channels_reflected": 43.3, "program's_estimate_of_the_k_sum's_error_in_the_conductance_percent": 0.8}, "LAK": {"specific_resistance_fOhm_m2": 0.849, "conductance_per_fOhm_m2": 0.5332, "perfect_crystal's_ballistic_conductance_per_fOhm_m2": 0.974, "percent_of_channels_reflected": 45.3, "program's_estimate_of_the_k_sum's_error_in_the_conductance_percent": 1.0}}, "clean_boundary's_specific_resistance_fOhm_m2": {"r²SCAN": 0.588, "PBEsol": 0.516, "LAK": 0.612}, "added_resistance_fOhm_m2": {"r²SCAN": 0.234, "PBEsol": 0.228, "LAK": 0.237}, "added_as_percent_of_the_clean": {"r²SCAN": 40, "PBEsol": 44, "LAK": 39}, "agreement": "All 3 methods with a value have it raise the resistance, by 39% to 44%.", "in_r²SCAN": {"guest's_neighbours_within_1.25_times_its_shortest_bonds_A": {"Cu": [2.69, 2.72, 2.89, 2.9, 3.06], "Al": [2.73, 2.78, 2.81, 2.81, 2.92, 2.93, 2.97, 3.13, 3.19, 3.21, 3.33]}, "widening_over_the_clean_boundary_A": -0.02, "grains'_slide_from_the_start_A": 0.08, "largest_change_in_a_distance_under_3.5_A_from_the_start_A": 0.04, "guest's_Bader_charge_e": "left out, as the program doubted its basins"}, "notes_on_the_results": {"doubts": ["In r²SCAN and PBEsol and LAK this cell or the clean one lacks the second, refined self-consistent run, so their difference is less sure."]}}], "the_boundary": {"about": "In r²SCAN, for the clean boundary in the periodic bicrystal. A bond joins unlike atoms within 3.2 Å. An atom is disturbed if its neighbours lie, as a root mean square, over a tenth of the shortest bond from their places in either grain. So small an energy is sensitive to the k-points. ", "lattice_constants_A": [6.001, 6.001, 4.8], "energy_J_m2": 0.232, "excess_volume_A3_per_A2": 0.06, "repeat's_area_A2": 82.8, "the_boundary's_plane_is": "no mirror or glide plane", "disturbed_atoms_per_nm2": 41.1, "net_bonds_missing_per_nm2": -7.3, "shortest_distances_A": {"bicrystal": {"Al–Al": 2.61, "Al–Cu": 2.39, "Cu–Cu": 2.39}, "bulk": {"Al–Al": 2.7, "Al–Cu": 2.56, "Cu–Cu": 2.4}}}, "structure_at_1.21_guests_per_nm2": {"guest's_place_among_the_atoms_between_counted_from_0": 55, "repeat_in_the_plane_A": [[8.4873, 4.8752, 0.0], [0.0, 9.7504, 0.0]], "lower_crystal": {"fills_the_heights_below_A": 3.462, "vectors_A": [[0.0, 4.8752, 0.0], [-8.4873, 0.0, 0.0], [4.2436, -1.1814, 2.089]], "atoms_A": [["Cu", 3.229, -0.043, 5.883], ["Cu", 3.229, -1.224, 7.972], ["Al", 1.107, 3.571, 6.548], ["Al", 5.35, 0.037, 7.307], ["Al", 3.999, 2.395, 5.883], ["Al", 2.458, 1.213, 7.972]]}, "atoms_between_A": [["Cu", 3.233, 6.01, 3.794], ["Al", 2.464, 8.45, 3.787], ["Cu", 3.226, 10.893, 3.79], ["Al", 2.461, 3.578, 3.789], ["Cu", 7.478, 6.021, 3.776], ["Al", 8.245, 8.459, 3.777], ["Cu", 7.472, 10.897, 3.781], ["Al", 8.243, 13.335, 3.778], ["Al", 5.346, 9.635, 4.444], ["Al", 5.357, 4.76, 4.453], ["Al", 1.11, 1.238, 5.219], ["Al", 1.116, 6.107, 5.204], ["Cu", 7.477, 4.857, 5.867], ["Al", 6.72, 7.29, 5.864], ["Cu", 7.468, 9.734, 5.858], ["Al", 6.699, 12.177, 5.867], ["Cu", 3.232, 9.712, 5.878], ["Al", 3.99, 2.395, 5.892], ["Cu", 3.235, 4.831, 5.89], ["Al", 4.01, 7.272, 5.878], ["Al", 1.112, 8.462, 6.505], ["Al", 1.105, 3.596, 6.527], ["Al", 5.35, 4.938, 7.284], ["Al", 5.351, 9.816, 7.295], ["Al", 8.301, 11.053, 7.889], ["Al", 8.282, 6.168, 7.936], ["Cu", 7.482, 8.572, 7.943], ["Cu", 7.483, 13.413, 7.956], ["Cu", 3.241, 8.51, 7.974], ["Al", 2.452, 10.977, 7.976], ["Al", 2.467, 6.102, 7.979], ["Cu", 3.217, 3.652, 7.994], ["Al", 5.351, 7.269, 8.607], ["Al", 5.347, 12.172, 8.628], ["Al", 1.121, 8.722, 9.302], ["Al", 1.091, 3.775, 9.364], ["Al", 6.731, 5.012, 9.843], ["Al", 6.845, 9.98, 9.883], ["Al", 4.009, 9.756, 9.957], ["Al", 3.835, 4.846, 10.092], ["Cu", 7.408, 7.407, 10.11], ["Cu", 3.186, 7.315, 10.126], ["Cu", 3.202, 2.399, 10.128], ["Cu", 7.428, 12.366, 10.242], ["Al", 1.02, 6.17, 10.827], ["Al", 1.104, 1.502, 11.107], ["Al", 5.241, 11.691, 11.398], ["Al", 5.384, 6.645, 11.423], ["Cu", 5.812, 9.122, 11.837], ["Al", 0.264, 8.827, 11.871], ["Al", 8.337, 8.792, 11.908], ["Cu", 6.345, 4.218, 12.137], ["Cu", 3.096, 6.044, 12.28], ["Al", 3.293, 8.492, 12.306], ["Al", 3.067, 3.39, 12.371], ["Ti", 7.462, 11.232, 12.91], ["Al", 7.447, 6.261, 13.264], ["Cu", 1.055, 2.609, 13.637], ["Cu", 1.267, 7.56, 13.653], ["Cu", 5.194, 12.483, 13.726], ["Cu", 5.295, 7.548, 13.718], ["Al", 1.46, 5.087, 13.753], ["Al", 4.7, 10.09, 13.852], ["Al", 1.923, 10.081, 13.888], ["Al", 4.637, 5.138, 13.911], ["Al", 7.395, 8.89, 14.471], ["Al", 7.449, 13.555, 14.492], ["Al", 3.154, 2.628, 15.156], ["Al", 3.233, 7.474, 15.19], ["Al", 0.305, 6.359, 15.805], ["Cu", 1.114, 8.749, 15.847], ["Al", 6.125, 11.246, 15.829], ["Al", 0.289, 1.43, 15.857], ["Cu", 1.061, 3.841, 15.852], ["Cu", 5.311, 8.746, 15.878], ["Al", 6.09, 6.339, 15.899], ["Cu", 5.289, 3.874, 15.912], ["Al", 3.168, 5.159, 16.536], ["Al", 3.21, 10.041, 16.543], ["Al", 7.437, 8.663, 17.288], ["Al", 7.447, 13.581, 17.297], ["Cu", 1.053, 5.068, 17.928], ["Al", 1.838, 7.495, 17.936], ["Al", 1.827, 2.62, 17.932], ["Cu", 1.079, 9.933, 17.95], ["Cu", 5.332, 9.955, 17.939], ["Al", 4.54, 7.505, 17.949], ["Al", 4.527, 2.623, 17.955], ["Cu", 5.302, 5.064, 17.974], ["Al", 7.439, 11.213, 18.596], ["Al", 7.436, 6.325, 18.61], ["Al", 3.175, 4.985, 19.368], ["Al", 3.198, 9.861, 19.371], ["Cu", 5.31, 6.246, 20.033], ["Al", 6.083, 3.802, 20.042], ["Cu", 5.318, 11.117, 20.026], ["Al", 6.093, 8.679, 20.04], ["Cu", 1.066, 6.24, 20.024], ["Al", 0.298, 3.802, 20.035], ["Cu", 1.067, 1.366, 20.028], ["Al", 0.299, 8.674, 20.031], ["Al", 3.191, 2.611, 20.717], ["Al", 3.188, 7.49, 20.716]], "upper_crystal": {"fills_the_heights_above_A": 21.071, "vectors_A": [[0.0, -4.8752, 0.0], [8.4873, 0.0, 0.0], [-4.2436, 1.1814, 2.089]], "atoms_A": [["Cu", 5.313, 5.049, 17.937], ["Cu", 5.313, 6.231, 20.026], ["Al", 7.435, 1.435, 18.603], ["Al", 3.192, 4.969, 19.361], ["Al", 4.543, 2.612, 17.937], ["Al", 6.084, 3.793, 20.026]]}}, "notes_on_the_results": {"doubts": ["Its disturbed atoms lie in separate layers, or spread over more than 9 Å, so it may include a fault beside the named boundary, and its values are those of the whole.", "Few or none of the search's random starts led straight to this form, so a lower one may well exist."]}, "run_times": ["r²SCAN relaxation between two leads, in our DFT code (179 atoms): 13 s on one H200.", "r²SCAN relaxation of a bicrystal and its third vector, in our DFT code (138 atoms): 11 s on one H100.", "r²SCAN relaxation of a bicrystal and its third vector, in our DFT code (138 atoms): 86 s on 32 vCPUs (Intel Xeon).", "r²SCAN relaxation between two leads, in our DFT code (179 atoms): 15 s on one H100.", "r²SCAN transmission in our DFT code (275 atoms): 279 s on one H100.", "PBEsol transmission in our DFT code, 2 runs (275 atoms): 223 to 301 s each on one H100.", "LAK transmission in our DFT code, 2 runs (275 atoms): 427 to 555 s each on one H100.", "r²SCAN transmission in our DFT code (275 atoms): 11,443 s on 32 vCPUs (Intel Xeon)."]}